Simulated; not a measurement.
{"series": "Fluorite oxides with 1 Ca on cation sites, 1 anion vacancy and 2 uncompensated anion vacancies, in a cell of 32 formula units, stress-free", "what_changes": "the host", "about": "These values are gathered from the members' own records, and the series may have further members that aren't given here. A pair of members is compared in the methods that have both. The methods disagree on it if two put it in opposite orders, each by more than any stated margin, and it's otherwise too close to tell if one is within that margin. Signs are counted likewise. A percentage is null where the mean size is within the margin. Agreement between methods doesn't show that they're right.", "quantities": [{"quantity": "the monoclinic (P2₁/c) phase's energy over the polar phase's, in meV per formula unit"}, {"quantity": "the tetragonal (P4₂/nmc) phase's energy over the polar phase's, in meV per formula unit"}, {"quantity": "the polar phase's gap, in eV", "methods_and_checks": ["DFT, from structures that the learned potential PET-MAD proposed. Each semilocal functional has its own relaxations, and any other method is a single point on those of r²SCAN+rVV10. The gap counts a defect's level. The nearest checks against measurements follow. The HSE06 gap, against a film of Hf0.5Zr0.5O2: 6% too high on 1 value (mark 10%). This met our marks."], "members": [{"member": "Hf0.5Zr0.5O2", "PBEsol": 0.94, "LDA": 0.9, "HSE06": 1.84}, {"member": "HfO2", "PBEsol": 1.42, "LDA": 1.34, "HSE06": 2.3}, {"member": "ZrO2", "PBEsol": 1.2, "LDA": 1.15, "HSE06": 2.08}], "agreement": {"margin": 0.03, "all methods": {"on_each_member's_sign": {"agree": 3, "disagree": 0}, "on_each_pair's_order": {"agree": 3, "disagree": 0}}}}, {"quantity": "the barrier to uniform reversal by the tetragonal structure, in meV per formula unit"}, {"quantity": "the barrier to uniform reversal across the cation planes, in meV per formula unit"}, {"quantity": "the barrier on the lowest free path found, in meV per formula unit"}, {"quantity": "the polarisation that reverses by the tetragonal structure, in μC/cm²", "methods_and_checks": ["DFT, from structures that the learned potential PET-MAD proposed. Each semilocal functional has its own relaxations, and any other method is a single point on those of r²SCAN+rVV10. The nearest checks against measurements follow, for r²SCAN+rVV10. The polarisation by the tetragonal route, against spontaneous ones inferred from Y-doped HfO2 films: 12% off on 3 values (mark 20%). This met our marks. That polarisation, against √3 times the remanent one of (111) HfO2 films with Ce, Y or Zr: 2.1 times as large on 5 values (mark 20%); the changes are 46% off; 2 of 2 go the right way. This missed our marks. A remanent value counts only the part of a film that is polar and switches."], "members": [{"member": "Hf0.5Zr0.5O2", "note": "No value, for a reason that its own record gives."}, {"member": "HfO2", "PBEsol": 49.6, "LDA": 51.8}, {"member": "ZrO2", "PBEsol": 48.7, "LDA": 50.1}], "agreement": {"margin": 0.3, "all methods": {"on_each_member's_sign": {"agree": 2, "disagree": 0}, "on_each_pair's_order": {"agree": 1, "disagree": 0}}}}, {"quantity": "the polarisation that reverses across the cation planes, in μC/cm²", "methods_and_checks": ["DFT, from structures that the learned potential PET-MAD proposed. Each semilocal functional has its own relaxations, and any other method is a single point on those of r²SCAN+rVV10. The nearest checks against measurements follow, for r²SCAN+rVV10. The polarisation by the tetragonal route, against spontaneous ones inferred from Y-doped HfO2 films: 12% off on 3 values (mark 20%). This met our marks. That polarisation, against √3 times the remanent one of (111) HfO2 films with Ce, Y or Zr: 2.1 times as large on 5 values (mark 20%); the changes are 46% off; 2 of 2 go the right way. This missed our marks. A remanent value counts only the part of a film that is polar and switches."], "members": [{"member": "Hf0.5Zr0.5O2", "note": "Its own record lists a doubt. In images of the route across the cation planes, the DFT code warned of lost_moment and no_initial_moments.", "PBEsol": 67.1}, {"member": "HfO2", "PBEsol": 66.1, "LDA": 65.7}, {"member": "ZrO2", "PBEsol": 64.9, "LDA": 64.9}]}]}